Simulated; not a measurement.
{"formula": "Rb2PbMgBr6", "space_group": "P2_1/c", "property": "electric field gradients and quadrupole couplings", "method": {"name": "r²SCAN+rVV10", "program": "dft", "known_error": "In our tests on 74 crystals, 83 quadrupole couplings of various elements lay typically 10% from the measured ones, and within 25% four times in five, though small ones can be far off."}, "notes": ["The gradients are for atoms at rest. Vzz is the tensor's principal value of largest size. A coupling is the size of eQVzz/h, for the isotope's tabulated quadrupole moment Q (Stone, IAEA, INDC(NDS)-0833, 2021). A site's number counts its element's sites in the structure's order.", "Spin–orbit coupling is left out, which can move the gradients at and beside Pb. In our tests it moved some heavy elements' by next to nothing, and Bi's in Bi₂Se₃ by over half.", "We haven't compared a gradient at Pb with measurement, so the known error doesn't cover it.", "The remaining notes are on the crystal's structure and ground state.", "Without spin–orbit coupling, the gap in r²SCAN+rVV10 of a halide of Tl or Pb is typically about 10% too narrow.", "With spin–orbit coupling a gap in r²SCAN+rVV10 is usually too narrow, so it needn't be nearer the real one than the gap without."], "caution": "Some of these results are doubtful; see the notes after them.", "structure": {"cell": {"a": 7.584, "b": 7.947, "c": 13.375, "beta": 124.44}, "sites": [["Rb", "4e", 0.2761, 0.0726, 0.752], ["Pb", "2a", 0, 0, 0], ["Mg", "2d", 0.5, 0, 0.5], ["Br", "4e", 0.1831, 0.009, 0.2649], ["Br", "4e", 0.2483, 0.6827, 0.0403], ["Br", "4e", 0.3617, 0.2126, 0.0404]], "relaxed_in": "r²SCAN+rVV10", "starting_structure": "a calculated one from the Alexandria database"}, "values": {"sites": {"Rb": {"Vzz_1e21_V_per_m2": -1.47, "asymmetry": 0.54, "isotope": "87Rb", "quadrupole_coupling_size_MHz": 4.74, "highest_NQR_line_MHz": 2.48}, "Pb": {"Vzz_1e21_V_per_m2": 1.92, "asymmetry": 0.89}, "Mg": {"Vzz_1e21_V_per_m2": 0.132, "asymmetry": 0.82, "isotope": "25Mg", "quadrupole_coupling_size_MHz": 0.637, "highest_NQR_line_MHz": 0.173}, "Br1": {"Vzz_1e21_V_per_m2": 18.1, "asymmetry": 0.21, "Vzz_axis": "at 13° to its shortest bond (to Mg)", "isotope": "79Br", "quadrupole_coupling_size_MHz": 135, "highest_NQR_line_MHz": 68.2}, "Br2": {"Vzz_1e21_V_per_m2": 17.5, "asymmetry": 0.01, "Vzz_axis": "at 18° to its shortest bond (to Mg)", "isotope": "79Br", "quadrupole_coupling_size_MHz": 131, "highest_NQR_line_MHz": 65.4}, "Br3": {"Vzz_1e21_V_per_m2": 17.3, "asymmetry": 0.02, "Vzz_axis": "at 14° to its shortest bond (to Mg)", "isotope": "79Br", "quadrupole_coupling_size_MHz": 129, "highest_NQR_line_MHz": 64.5}}}, "ground_state": {"method": "r²SCAN+rVV10", "program": "dft", "energy_above_hull_meV_per_atom": 22, "magnetic_order": "none"}, "notes_on_the_results": {"notes": ["By Löwdin's projections, Br1's p orbital along the axis of Vzz holds 1.77 electrons, and the two across it 1.94 each on average; Br2's p orbital along the axis of Vzz holds 1.77 electrons, and the two across it 1.93 each on average; Br3's p orbital along the axis of Vzz holds 1.78 electrons, and the two across it 1.93 each on average. These counts move charge from anions to cations, so they compare only between sites with like neighbours, and to about 0.03 electron. In our tests an imbalance of under 0.2 electron followed the gradient poorly.", "Where the asymmetry is near 1, Vzz's sign and axis say little."]}, "run_times": {"this_property": ["r²SCAN+rVV10 single point with electric field gradients (20 atoms, 75 k-points): 19 s on 16 vCPUs (Intel Xeon).", "r²SCAN+rVV10 single point (20 atoms, 75 k-points): 14 s on 16 vCPUs (AMD EPYC).", "Together these used 8.8 vCPU-minutes."]}}